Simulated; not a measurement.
{"formula": "Ag2SnSe2S", "space_group": "Cmc2_1", "property": "Seebeck coefficient against doping and temperature", "of": {"carriers": "holes"}, "method": {"name": "Boltzmann equation at a constant relaxation time, on HSE06's bands with spin–orbit coupling, as our own script fitted them to its levels and r²SCAN's", "program": "The DFT code and BoltzTraP2 26.3.1", "known_error": "In our tests on 16 doped crystals with gaps under 1 eV in r²SCAN, it missed 66 measured coefficients by 20 μV/K in the median, and nine in ten by under 70."}, "notes": ["BoltzTraP2 interpolated the bands from 158 k-points that symmetry leaves distinct, and misses further points near the edges by about 2 meV.", "Each mass is that of one parabolic band with as many holes and the same conductivity or Seebeck coefficient. Those are of the holes alone, and count the undoped crystal's own among them.", "The values without an axis are for grains of all orientations side by side.", "While one sign of carrier conducts, the coefficient depends on how the relaxation time changes with energy, and not on its length. The second set of values has scattering in proportion to the density of states, which in doped crystals missed measurements by more, nearly always falling short, and sometimes had the wrong sign.", "The highest power factor is sought among the dopings of 10¹⁷ to 10²¹ per cm³ that give the coefficient the carriers' own sign, and leave the Fermi level within 0.5 eV of the gap.", "Doping only moves the Fermi level in the static crystal's bands, which is crude at 10²¹ per cm³. Phonon drag and polarons are left out, and whether the crystal can be so doped or so heated isn't calculated.", "The remaining notes are on the crystal's structure and ground state.", "r²SCAN+rVV10 puts Cu's and Ag's filled d levels too high, so such a compound's gap is typically 0.6 to 1.1 eV too narrow, and can close."], "caution": "Some of these results are doubtful; see the notes after them.", "values": {"net_doping_per_cm3": [1e+18, 1e+19, 1e+20, 1e+21], "seebeck_coefficient_microvolt_per_K": {"300 K": [598, 400, 209, 66], "600 K": [683, 487, 292, 118], "900 K": [144, 524, 339, 153]}, "seebeck_coefficient_with_scattering_by_density_of_states_microvolt_per_K": {"300 K": [544, 348, 164, 36], "600 K": [475, 434, 242, 73], "900 K": [-491, 16, 280, 105]}, "seebeck_coefficient_by_axis_microvolt_per_K": {"a": {"300 K": [558, 360, 169, 36], "600 K": [636, 441, 247, 91], "900 K": [-47, 484, 310, 147]}, "b": {"300 K": [640, 441, 240, 66], "600 K": [698, 502, 303, 111], "900 K": [184, 524, 336, 139]}, "c": {"300 K": [596, 399, 208, 74], "600 K": [690, 495, 300, 130], "900 K": [200, 537, 351, 165]}}, "conductivity_over_relaxation_time_1e18_per_ohm_m_s": {"300 K": [0.02, 0.2, 2.0, 19], "600 K": [0.019, 0.19, 1.9, 18], "900 K": [0.035, 0.18, 1.8, 16]}, "conductivity_over_relaxation_time_by_axis_1e18_per_ohm_m_s": {"a": {"300 K": [0.016, 0.16, 1.4, 7.1], "600 K": [0.011, 0.11, 1.0, 6.6], "900 K": [0.022, 0.084, 0.8, 6.2]}, "b": {"300 K": [0.016, 0.16, 1.8, 22], "600 K": [0.02, 0.2, 2.0, 20], "900 K": [0.035, 0.19, 1.9, 18]}, "c": {"300 K": [0.027, 0.27, 2.7, 26], "600 K": [0.027, 0.27, 2.7, 26], "900 K": [0.048, 0.26, 2.6, 25]}}, "undoped_seebeck_coefficient_microvolt_per_K": {"600 K": -539, "900 K": -352}, "undoped_seebeck_coefficient_with_scattering_by_density_of_states_microvolt_per_K": {"600 K": -630, "900 K": -404}, "undoped_seebeck_coefficient_by_axis_microvolt_per_K": {"a": {"600 K": -586, "900 K": -405}, "b": {"600 K": -523, "900 K": -335}, "c": {"600 K": -522, "900 K": -332}}, "undoped_conductivity_over_relaxation_time_1e18_per_ohm_m_s": {"600 K": 0.0025, "900 K": 0.059}, "undoped_conductivity_over_relaxation_time_by_axis_1e18_per_ohm_m_s": {"a": {"600 K": 0.002, "900 K": 0.046}, "b": {"600 K": 0.0024, "900 K": 0.056}, "c": {"600 K": 0.0032, "900 K": 0.075}}, "undoped_carriers_of_each_sign_per_cm3": {"600 K": 1.2e+16, "900 K": 3.1e+17}, "fermi_level_below_the_valence_band_top_eV": {"300 K": [-0.11, -0.05, 0.02, 0.16], "600 K": [-0.28, -0.16, -0.04, 0.14], "900 K": [-0.47, -0.3, -0.11, 0.11]}, "conductivity_mass_in_electron_masses": {"300 K": [1.4, 1.4, 1.4, 1.5], "600 K": [1.5, 1.5, 1.5, 1.6], "900 K": [1.6, 1.6, 1.6, 1.7]}, "seebeck_mass_in_electron_masses": {"300 K": [2.2, 2.2, 2.2, 2.3], "600 K": [2.2, 2.2, 2.2, 2.2], "900 K": [2.2, 2.2, 2.2, 2.1]}, "highest_power_factor_over_relaxation_time_1e10_W_per_m_K2_s": {"300 K": 9.7, "600 K": 25, "900 K": 39}, "doping_at_that_power_factor_per_cm3": {"300 K": 2e+20, "600 K": 7e+20, "900 K": 9e+20}, "seebeck_coefficient_at_that_power_factor_microvolt_per_K": {"300 K": 143, "600 K": 143, "900 K": 162}, "gap_of_these_bands_eV": 0.8}, "structure": {"cell": {"a": 12.493, "b": 7.324, "c": 6.826}, "sites": [["Ag", "8b", 0.1465, 0.1598, 0], ["Sn", "4a", 0, 0.3315, 0.4779], ["Se", "8b", 0.1699, 0.178, 0.3801], ["S", "4a", 0, 0.3517, 0.8466]], "relaxed_in": "r²SCAN+rVV10", "starting_structure": "a calculated one from the Alexandria database"}, "ground_state": {"method": "r²SCAN+rVV10", "program": "dft", "energy_above_hull_meV_per_atom": 39, "magnetic_order": "none"}, "notes_on_the_results": {"notes": ["The bands are r²SCAN's, corrected by a fit to HSE06's own levels at 38 k-points. Near the edges the fit misses a point that is left out of it by about 4 meV, on average.", "The bands have a gap of 0.80 eV, against a gap of 0.26 eV in r²SCAN with spin–orbit coupling.", "Within 0.3 eV of their top, the valence bands have maxima at the zone-boundary point k = (1, 0, 0) (one valley), at Γ (one valley, 0.03 eV lower) and at Γ (one valley, 0.11 eV lower). Here k is in the reciprocal axes of the conventional cell. Valleys with a barrier of under 15 meV between them count as one.", "The undoped crystal's own electrons and holes change the coefficient by 10 μV/K or more up to 10¹⁹ per cm³ at 900 K, and the second set's often at heavier doping and lower temperature too. Those values hang on the gap, and on giving electrons and holes the same relaxation time.", "The undoped values hang on the gap, and the coefficient above all on the assumption that electrons and holes have the same relaxation time. At 600 K they hold only for a perfect crystal, since a real one's defects can outnumber so few carriers. At 300 K the gap is too wide for the sums to give them."]}, "run_times": {"this_property": ["r²SCAN single point, 2 runs (12 atoms): 26 s (36 k-points) and 39 s (120 k-points) on 4 vCPUs (Intel Xeon).", "r²SCAN single point with band energies (12 atoms, 72 k-points, bands at 84 k-points): 13 s on 16 vCPUs (AMD EPYC).", "r²SCAN single point with band energies (12 atoms, 72 k-points, bands at 8 k-points): 36 s on 4 vCPUs (Intel Xeon Platinum 8488C).", "r²SCAN+SOC single point with band energies, 9 runs (12 atoms, 72 k-points): from 19 s (bands at 7 k-points) to 54 s (bands at 47 k-points) on 16 vCPUs, summing to 5.2 min.", "Gaussian-process model of a hybrid's correction to the bands, 3 runs: 1 to 2 s each on 4 vCPUs (AMD EPYC), summing to 5 s.", "HSE06+SOC single point with band energies, 5 runs (12 atoms, 3×3×3 k-mesh, bands at 6 k-points, light settings): 2.2 to 3.4 min each on 32 vCPUs (AMD EPYC), summing to 14 min.", "BoltzTraP2, band interpolation and Boltzmann transport (12 atoms, 16 bands, 158 irreducible k-points): 9 s on 4 vCPUs (AMD EPYC).", "BoltzTraP2, band interpolation and search for valleys (12 atoms, 16 bands, 158 irreducible k-points): 6 s on 4 vCPUs (AMD EPYC).", "Together these used 8.8 vCPU-hours."]}}